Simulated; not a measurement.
{"formula": "NbPdAu2", "space_group": "P4/mmm", "property": "electric field gradients and quadrupole couplings", "method": {"name": "r²SCAN", "program": "our DFT code", "known_error": "These runs use's own PAW data, which differ from the ground state's."}, "notes": ["The gradients are for atoms at rest. Vzz is the tensor's principal value of largest size. A coupling is the size of eQVzz/h, for the isotope's tabulated quadrupole moment Q (Stone, IAEA, INDC(NDS)-0833, 2021).", "Spin–orbit coupling is left out, which can move the gradients at and beside Au. In our tests it moved some heavy elements' by next to nothing, and Bi's in Bi₂Se₃ by over half."], "caution": "Some of these results are doubtful; see the notes after them.", "values": {"sites": {"Nb": {"Vzz_1e21_V_per_m2": 2.75, "asymmetry": 0.0, "isotope": "93Nb", "quadrupole_coupling_size_MHz": 21.3, "highest_NQR_line_MHz": 3.55}, "Pd": {"Vzz_1e21_V_per_m2": 3.5, "asymmetry": 0.0, "isotope": "105Pd", "quadrupole_coupling_size_MHz": 55.9, "highest_NQR_line_MHz": 16.8}, "Au": {"Vzz_1e21_V_per_m2": -11.3, "asymmetry": 0.0, "Vzz_axis": "along c", "isotope": "197Au", "quadrupole_coupling_size_MHz": 149, "highest_NQR_line_MHz": 74.4}}}, "structure": {"cell": {"a": 2.884, "c": 8.035}, "sites": [["Nb", "1a", 0, 0, 0], ["Pd", "1b", 0, 0, 0.5], ["Au", "2h", 0.5, 0.5, 0.2535]], "relaxed_in": "r²SCAN", "starting_structure": "a calculated one from the Alexandria database"}, "ground_state": {"method": "r²SCAN", "program": "our DFT code", "energy_above_hull_meV_per_atom": 85, "magnetic_order": "none"}, "notes_on_the_results": {"notes": ["By Löwdin's projections in our DFT code, Au's d orbitals hold 9.60 electrons, and dxy + dx²−y² − (dxz + dyz)/2 − dz² is +0.04, with z along the axis of Vzz. These counts move charge from anions to cations, so they compare only between sites with like neighbours, and to about 0.03 electron. A positive imbalance makes Vzz more positive, but uneven p orbitals, which aren't counted, often outweigh it.", "The gradient at Pd is what is left of large parts that cancel. In our repeats of gradients over 0.3 × 10²¹ V/m² that passed our other checks, our DFT code's and VASP's sizes differed by over a quarter at 3 of 36 sites of Pd.", "The gradient at Au is less sure than the known error says. Those of linear gold(I) were 11 to 38% too small, and those of square-planar gold(III) up to 1.9 mm/s off, most of all where the measured one is near zero.", "At Nb and Pd, a coarser mesh of k-points may change the gradient by up to a quarter, or by 0.04 × 10²¹ V/m² where it is small."]}, "run_times": {"this_property": ["Our DFT code, r²SCAN single point with electric field gradients (4 atoms, 14,580 k-points): 77 s on 4 vCPUs (Intel Xeon).", "Our DFT code, r²SCAN single point with electric field gradients on a coarser k-mesh as a check (4 atoms, 5,488 k-points): 70 s on 4 vCPUs (Intel Xeon).", "Our DFT code, r²SCAN single point (4 atoms, 3,072 k-points): 25 s on 4 vCPUs (Intel Xeon).", "Together these used 11 vCPU-minutes."]}}